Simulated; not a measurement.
{"title": "On HfF₄(100), SiCl₂(CH₃)₂ hands one Cl to one Hf atom, and leaves with one of the surface's halogen atoms", "sort": "barrier of a ligand exchange", "process": "A model of a step in thermal atomic layer etching. Materials and reagents are varied systematically, so this pair needn't be a known or workable etch.", "equation": "F* + SiCl₂(CH₃)₂ → Cl* + SiFCl(CH₃)₂", "notation": "A star marks what is bound to the surface. Each gas is the one written molecule, though some would condense or form dimers, as those of Al and Ga do strongly.", "surface": "HfF₄(100). The reacting atom is one of the top Hf atoms, chosen for its low coordination. It starts with 6 F as neighbours, of which 1 F is terminal. Only paths that hand the ligand to that atom were searched.", "series": [{"series": "On fluorides and fluorinated surfaces, SiCl₂(CH₃)₂ hands one Cl to a metal atom, and leaves with one of the surface's halogen atoms", "what_changes": "the surface", "here": "HfF₄(100)"}, {"series": "On surfaces of HfF₄, SiCl₂(CH₃)₂ hands one Cl to a metal atom, and leaves with one of the surface's halogen atoms", "what_changes": "the face or the site", "here": "HfF₄(100)"}, {"series": "On HfF₄(100), a reagent hands one Cl to one Hf atom, and leaves with one of the surface's halogen atoms", "what_changes": "the reagent", "here": "SiCl₂(CH₃)₂"}, {"series": "On HfF₄(100), a compound of Si hands one Cl to one Hf atom, and leaves with one of the surface's halogen atoms", "what_changes": "the ligands that stay", "here": "SiCl₂(CH₃)₂"}], "method": {"slab": "The slab was cut from the crystal, at r²SCAN+rVV10's lattice, as a stoichiometric and nonpolar one whose ending the learned potential PET-MAD chose. Both its sides were relaxed in r²SCAN+rVV10 before its lowest atoms were held. For this record DFT relaxed all but the 54 held atoms of the slab's 160 (Hf₃₂F₁₂₈), in a periodic cell of 12.51 by 12.51 Å at 104° (1.52 nm²) that is 30 Å high.", "dft": "Plane-wave PAW DFT, with a cutoff of 570 eV (around which the plane waves fade out), the Γ point alone, Gaussian smearing of 0.02 eV and a dipole correction. Each gas is one molecule in a box, at the same cutoff. Structures were converged on r²SCAN+rVV10's own forces, to 0.03 eV/Å unless a doubt says otherwise, by our optimiser, in which a learned potential only chooses the next point. Each energy is then a single point with a search for lower electronic states, magnetic ones included. The values in HSE06-D3(BJ), rev-vdW-DF2, RPBE and ωB97M-V are such single points on r²SCAN+rVV10's structures, and not those methods' own minima or saddles. RPBE has no dispersion term, so can put a state that dispersion binds, as it does a large adsorbed molecule, far too high.", "search": "Paths were searched with the potential PET-MAD (PET-MAD-S 1.6, learned from r²SCAN without spin), with D3(BJ) added. From 30 choices of reacting atoms it relaxed 320 poses with the bonds half made, tried to climb from 47 of them to saddles, and drove the bonds from 20 other starts, and found 25 paths, repeats included. The choices were of these sorts: Si goes to a terminal F of the same Hf atom; Si goes to a terminal F that isn't bonded to that Hf atom; Si goes to a bridging F of the same Hf atom; Si goes to a bridging F that isn't bonded to that Hf atom. 6 of the lowest paths were then tried in the DFT run that gave the path that was first chosen. Each saddle has a negative curvature in DFT, and was followed down on both sides. A lower path, or another reaction altogether, may exist. Any barrier between the gas and the path's start wasn't searched for in DFT. Where a path's products lie above its saddle, it was ranked mostly by their energy in the potential. The potential also searched for deeper bound states, from about 30 starts in which the ligand had already passed. DFT relaxed the adsorbed complex from a given start, which was a minimum of the path that was first chosen.", "zero_point_terms": "They are harmonic, from the vibrations of 18 atoms at and around the reacting bonds, with all the others held.", "warnings": "The optimiser's points go through the program's interface for dynamics, which can warn of a trajectory's energy whenever the search jumps to an unrelated structure. A real change of electronic state at a given structure shows against its single point, and is then listed as a doubt."}, "known_errors": ["This sort missed our check against the temperatures at which chlorosilanes begin to exchange Cl for F on fluoride powders, which tests only an order. Over 14 cases, the path's highest point over the free reagent in r²SCAN+rVV10 put 16 of 22 like pairs (73%) in the measured order, where the mark was 75% and chance gives 50%. No other reagent or sort of surface was tested. Si(CH₃)₄, which doesn't react, lay above SiCl₄ on 5 of the 5 fluorides that have both values, where the mark was 5 of 6. No single step's measured barrier was found.", "A search with twice the effort and another seed led DFT to a highest saddle or a product over 0.1 eV lower in 8 of 28 repeated cases (by up to 1.19 eV), and to another sort of outcome in 3. On bare oxides alone, it found a lower one in 4 of 7. A finer k-mesh changed 14 cases' energies by 0.003 eV on average (0.4% of their mean size), and by at most 0.01.", "Molecules and crystals passed our check of the changes between like cases, against measured or tabulated enthalpies, which include the vibrations that these energies lack. r²SCAN+rVV10's mean errors, with their shares of the enthalpies' mean size, were 0.17 eV (5%) for 19 sublimations of halides, 0.10 eV (9%) for 13 gaseous dimers and adducts, 0.31 eV (33%) for 9 gas reactions that each exchange two to four F for Cl (half of it from InF₃ alone) and 0.33 eV (35%) for 4 reactions that form gaseous acetylacetonates. In the first two groups its values mostly lie above the enthalpies. On r²SCAN+rVV10's structures the four shares were 4, 8, 50 and 52% in HSE06-D3(BJ); 11, 10, 39 and 46% in rev-vdW-DF2; 43, 42, 41 and 53% in RPBE; 4, 5, 35 and 24% in ωB97M-V.", "Energies are electronic ones, extrapolated to no smearing, with no zero-point, thermal or entropy terms and no spin–orbit coupling. They hold for this slab and coverage, and the slab's size wasn't varied for this case."], "reacting_bonds": {"site_and_mechanism": "Si goes to a terminal F of the same Hf atom", "bonds_to_form": ["Cl162–Hf30", "Si161–F148"], "bonds_to_break": ["Si161–Cl162"], "bonds_free_to_break_or_stay": ["F148–Hf30"]}, "outcome": "One saddle was found on the path. Off this path, a larger rise is the leaving molecule's desorption (with any later settling of the surface), after the exchange, from the most strongly bound state that a separate search found. ", "values": [{"quantity": "barrier", "definition": "The energy of the saddle less that of the adsorbed complex. The path itself starts 0.21 eV above the latter, and no barrier between those two was calculated.", "eV": {"r²SCAN+rVV10": 0.9, "HSE06-D3(BJ)": 0.9, "rev-vdW-DF2": 0.84, "RPBE": 0.82, "ωB97M-V": 0.91}, "agreement": "The slab's 4 methods with dispersion span 0.07 eV, or 8% of r²SCAN+rVV10's value.", "zero_point_term_to_add_eV": {"r²SCAN+rVV10": 0.0}}, {"quantity": "saddle's energy from the gas", "definition": "The energy of the saddle less that of the reactants apart. It's negative where the saddle lies below the gas's level.", "eV": {"r²SCAN+rVV10": -0.06, "HSE06-D3(BJ)": -0.01, "rev-vdW-DF2": 0.12, "RPBE": 1.19, "ωB97M-V": -0.08}, "agreement": "The slab's 4 methods with dispersion disagree on the sign, and span 0.20 eV. RPBE, without dispersion, has the opposite sign to r²SCAN+rVV10.", "zero_point_term_to_add_eV": {"r²SCAN+rVV10": 0.03}}, {"quantity": "reverse barrier", "definition": "The energy of the saddle less that of the path's end.", "eV": {"r²SCAN+rVV10": 0.94, "HSE06-D3(BJ)": 0.92, "rev-vdW-DF2": 0.8, "RPBE": 0.71, "ωB97M-V": 0.95}, "agreement": "The slab's 4 methods with dispersion span 0.15 eV, or 16% of r²SCAN+rVV10's value.", "zero_point_term_to_add_eV": {"r²SCAN+rVV10": -0.02}}, {"quantity": "largest rise", "definition": "Each method's own largest rise from one state to a later one, between the reactants and the products, among the path's states that it calculated. In r²SCAN+rVV10 it's from the adsorbed complex to the saddle.", "eV": {"r²SCAN+rVV10": 0.9, "HSE06-D3(BJ)": 0.9, "rev-vdW-DF2": 0.84, "RPBE": 1.19, "ωB97M-V": 0.91}, "agreement": "The slab's 4 methods with dispersion span 0.07 eV, or 8% of r²SCAN+rVV10's value.", "zero_point_term_to_add_eV": {"r²SCAN+rVV10": 0.0}}, {"quantity": "adsorption energy", "definition": "The energy of the adsorbed complex less that of the reactants apart. It's negative where the gas binds, before it reacts. Only places near the reacting sites were searched.", "eV": {"r²SCAN+rVV10": -0.96, "HSE06-D3(BJ)": -0.9, "rev-vdW-DF2": -0.72, "RPBE": 0.37, "ωB97M-V": -0.99}, "agreement": "The slab's 4 methods with dispersion agree on the sign, and span 0.27 eV, or 28% of r²SCAN+rVV10's value. RPBE, without dispersion, has the opposite sign to r²SCAN+rVV10.", "zero_point_term_to_add_eV": {"r²SCAN+rVV10": 0.03}}, {"quantity": "reaction energy", "definition": "The energy of the products apart less that of the reactants apart. It's negative where the step releases energy. The surface after was relaxed from this path's end, and may not be in its lowest form.", "eV": {"r²SCAN+rVV10": -0.23, "HSE06-D3(BJ)": -0.22, "rev-vdW-DF2": -0.17, "RPBE": -0.05, "ωB97M-V": -0.23}, "agreement": "The slab's 4 methods with dispersion agree on the sign, and span 0.06 eV, or 26% of r²SCAN+rVV10's value. RPBE, without dispersion, has the same sign as r²SCAN+rVV10.", "zero_point_term_to_add_eV": {"r²SCAN+rVV10": 0.01}}, {"quantity": "reaction energy before anything leaves", "definition": "The energy of the path's end less that of the reactants apart.", "eV": {"r²SCAN+rVV10": -0.99, "HSE06-D3(BJ)": -0.93, "rev-vdW-DF2": -0.68, "RPBE": 0.48, "ωB97M-V": -1.04}, "agreement": "The slab's 4 methods with dispersion agree on the sign, and span 0.36 eV, or 36% of r²SCAN+rVV10's value. RPBE, without dispersion, has the opposite sign to r²SCAN+rVV10.", "zero_point_term_to_add_eV": {"r²SCAN+rVV10": 0.05}}, {"quantity": "desorption energy of what leaves", "definition": "The energy of the products apart less that of the path's end. It includes the surface's relaxation afterwards, and no barrier to it was searched for.", "eV": {"r²SCAN+rVV10": 0.76, "HSE06-D3(BJ)": 0.7, "rev-vdW-DF2": 0.51, "RPBE": -0.53, "ωB97M-V": 0.8}, "agreement": "The slab's 4 methods with dispersion agree on the sign, and span 0.29 eV, or 38% of r²SCAN+rVV10's value. RPBE, without dispersion, has the opposite sign to r²SCAN+rVV10.", "zero_point_term_to_add_eV": {"r²SCAN+rVV10": -0.04}}, {"quantity": "energy of the deepest bound state that a separate search found", "definition": "From the reactants apart. The potential proposed it, and DFT relaxed it. The way into it wasn't calculated. In it the exchange is done, and the molecule that is to leave is still adsorbed. It has the bonds Hf30–F148 2.24, Hf30–Cl162 2.32, F148–Si161 1.70, Si161–Cl163 2.04, Si161–C164 1.83 and Si161–C168 1.83 Å.", "eV": {"r²SCAN+rVV10": -1.37, "HSE06-D3(BJ)": -1.3, "rev-vdW-DF2": -1.06, "RPBE": 0.07, "ωB97M-V": -1.41}, "agreement": "The slab's 4 methods with dispersion agree on the sign, and span 0.35 eV, or 26% of r²SCAN+rVV10's value. RPBE, without dispersion, has the opposite sign to r²SCAN+rVV10."}, {"quantity": "rise from that state", "definition": "The energy of the leaving gas and the surface after the step, less that state's. It is the leaving molecule's desorption (with any later settling of the surface), after the exchange, from the most strongly bound state that a separate search found. It matters only if the molecule reaches that state. The other values count from the path's own states.", "eV": {"r²SCAN+rVV10": 1.14, "HSE06-D3(BJ)": 1.08, "rev-vdW-DF2": 0.89, "RPBE": -0.12, "ωB97M-V": 1.18}, "agreement": "The slab's 4 methods with dispersion span 0.29 eV, or 25% of r²SCAN+rVV10's value. RPBE, without dispersion, has the opposite sign to r²SCAN+rVV10."}], "rate_constants": {"about": "log₁₀ of rates in s⁻¹ over one saddle at one site, by harmonic transition-state theory. Each takes its method's energies, and r²SCAN+rVV10's quantum vibrations of the atoms that the zero-point terms cover, with those under 50 cm⁻¹ raised to that. The spread is that of the methods with dispersion. It isn't the whole error, since tunnelling, other paths, anharmonic motion and the other atoms' entropy are left out. None is given where a barrier is too low for the theory, or from a molecule that the method binds by under 3kT. They haven't been checked against measurements, and aren't rates of growth or etching.", "tables": [{"of": "From the gas over the saddle. It's for a free site and an ideal gas at 1 Torr, and holds while adsorbed molecules mostly desorb again. None is given where they would mostly fill the site.", "rates": [{"celsius": 150, "log10_per_second": {"r²SCAN+rVV10": -0.5, "HSE06-D3(BJ)": -1.1, "rev-vdW-DF2": -2.6, "RPBE": -15.3, "ωB97M-V": -0.2}, "spread_in_decades": 2.4}, {"celsius": 250, "log10_per_second": {"r²SCAN+rVV10": -0.4, "HSE06-D3(BJ)": -0.9, "rev-vdW-DF2": -2.1, "RPBE": -12.4, "ωB97M-V": -0.2}, "spread_in_decades": 1.9}, {"celsius": 350, "log10_per_second": {"r²SCAN+rVV10": -0.4, "HSE06-D3(BJ)": -0.8, "rev-vdW-DF2": -1.8, "RPBE": -10.5, "ωB97M-V": -0.2}, "spread_in_decades": 1.6}]}, {"of": "From the adsorbed complex over the saddle. The molecule can desorb instead, so this doesn't rank gases by how readily they react.", "rates": [{"celsius": 150, "log10_per_second": {"r²SCAN+rVV10": 1.2, "HSE06-D3(BJ)": 1.3, "rev-vdW-DF2": 1.9, "RPBE": null, "ωB97M-V": 1.1}, "spread_in_decades": 0.8}, {"celsius": 250, "log10_per_second": {"r²SCAN+rVV10": 3.3, "HSE06-D3(BJ)": 3.3, "rev-vdW-DF2": 3.8, "RPBE": null, "ωB97M-V": 3.2}, "spread_in_decades": 0.6}, {"celsius": 350, "log10_per_second": {"r²SCAN+rVV10": 4.7, "HSE06-D3(BJ)": 4.7, "rev-vdW-DF2": 5.1, "RPBE": null, "ωB97M-V": 4.6}, "spread_in_decades": 0.5}]}, {"of": "Backwards from the path's end over the saddle. The molecule can desorb instead, so this doesn't rank gases by how readily they react.", "rates": [{"celsius": 150, "log10_per_second": {"r²SCAN+rVV10": 1.3, "HSE06-D3(BJ)": 1.4, "rev-vdW-DF2": 2.9, "RPBE": null, "ωB97M-V": 1.1}, "spread_in_decades": 1.8}, {"celsius": 250, "log10_per_second": {"r²SCAN+rVV10": 3.4, "HSE06-D3(BJ)": 3.5, "rev-vdW-DF2": 4.7, "RPBE": null, "ωB97M-V": 3.2}, "spread_in_decades": 1.5}, {"celsius": 350, "log10_per_second": {"r²SCAN+rVV10": 4.8, "HSE06-D3(BJ)": 4.9, "rev-vdW-DF2": 5.9, "RPBE": null, "ωB97M-V": 4.7}, "spread_in_decades": 1.2}]}]}, "states": {"about": "All of these are r²SCAN+rVV10's, unless a key names another method. An atom's number is its place in the cell, and a bonded neighbour is any atom within about 1.3 times the sum of the covalent radii, which at a saddle can be a mere contact. Energies count from the surface before the step, with any arriving gas far away. An imaginary wavenumber is from DFT's curvature along a direction that the optimiser's model gave, so its size is a lower limit. A slab's gap and edges are those of the whole thin slab at its k-points, surface states and underside included, so they aren't the material's own. Where a molecule has no bound empty level, its LUMO is a state of its box. The dipole is the whole cell's, and is positive where its positive end is on top.", "in_order": [{"state": "the surface before the step", "is": "a minimum", "lengths_Å": {"F148–Hf30": 1.87}, "bonded_neighbours_Å": {"Hf30": "F148 1.87, F128 2.01, F134 2.02, F117 2.02, F139 2.04, F109 2.11", "F148": "Hf30 1.87"}, "bader_charges_e": {"Hf30": 2.91, "F148": -0.66}, "gap_eV": {"r²SCAN+rVV10": 6.04, "HSE06-D3(BJ)": 7.61}, "band_edges_from_the_vacuum_eV": {"r²SCAN+rVV10": {"highest_filled": -10.82, "lowest_empty": -4.78}, "HSE06-D3(BJ)": {"highest_filled": -11.98, "lowest_empty": -4.38}}, "dipole_e_Å": 0.0}, {"state": "the arriving gas", "is": "a molecule of SiC₂H₆Cl₂", "lengths_Å": {"Si161–Cl162": 2.06}, "bonded_neighbours_Å": {"Si161": "C164 1.85, C168 1.85, Cl162 2.06, Cl163 2.06", "Cl162": "Si161 2.06"}, "bader_charges_e": {"Si161": 2.97, "Cl162": -0.79}, "homo_lumo_gap_eV": {"r²SCAN+rVV10": 7.34, "HSE06-D3(BJ)": 7.61}}, {"state": "the adsorbed complex", "is": "a minimum off the path, the lowest that was found with the gas whole, which may lie at another site", "energy_eV": -0.96, "lengths_Å": {"Si161–Cl162": 2.03, "Cl163–Hf30": 2.77, "Cl163–F128": 2.85}, "bonded_neighbours_Å": {"Hf30": "F148 1.88, F134 2.04, F128 2.05, F117 2.06, F139 2.07, F109 2.08, Cl163 2.77", "F128": "Hf30 2.05, Hf21 2.11", "Si161": "C164 1.83, C168 1.83, Cl162 2.03, Cl163 2.16", "Cl162": "Si161 2.03", "Cl163": "Si161 2.16, Hf30 2.77"}, "bader_charges_e": {"Hf30": 2.9, "F128": -0.75, "Si161": 2.94, "Cl162": -0.77, "Cl163": -0.75, "sum over the atoms from the gas": 0.12}, "gap_eV": {"r²SCAN+rVV10": 4.18, "HSE06-D3(BJ)": 5.24}, "dipole_e_Å": 0.68, "other_bonds_since_the_reactants": "Hf30–Cl163 formed"}, {"state": "the path's start", "is": "a minimum", "energy_eV": -0.75, "lengths_Å": {"Cl162–Hf30": 2.73, "Si161–F148": 3.12, "Si161–Cl162": 2.16, "F148–Hf30": 1.9}}, {"state": "the saddle", "is": "a saddle", "energy_eV": -0.06, "lengths_Å": {"Cl162–Hf30": 2.46, "Si161–F148": 1.99, "Si161–Cl162": 2.57, "F148–Hf30": 2.06}, "angles_deg": {"Si161–Cl162–Hf30": 92, "F148–Hf30–Cl162": 72, "Cl162–Si161–F148": 70, "Hf30–F148–Si161": 126}, "imaginary_wavenumber_per_cm": 145, "bonded_neighbours_Å": {"Hf30": "F134 2.03, F117 2.04, F128 2.05, F148 2.06, F139 2.09, F109 2.09, Cl162 2.46", "F148": "Si161 1.99, Hf30 2.06", "Si161": "C168 1.83, C164 1.84, F148 1.99, Cl163 2.08, Cl162 2.57", "Cl162": "Hf30 2.46, Si161 2.57"}, "bader_charges_e": {"Hf30": 2.88, "F148": -0.81, "Si161": 2.9, "Cl162": -0.62}, "gap_eV": {"r²SCAN+rVV10": 3.65, "HSE06-D3(BJ)": 4.73}, "dipole_e_Å": 0.29}, {"state": "the path's end", "is": "a minimum", "energy_eV": -0.99, "lengths_Å": {"Cl162–Hf30": 2.35, "Si161–F148": 1.71, "Si161–Cl162": 3.67, "F148–Hf30": 2.19}, "bonded_neighbours_Å": {"Hf30": "F109 2.01, F134 2.05, F117 2.06, F128 2.07, F139 2.12, F148 2.19, Cl162 2.35", "F148": "Si161 1.71, Hf30 2.19", "Si161": "F148 1.71, C164 1.82, C168 1.83, Cl163 2.03", "Cl162": "Hf30 2.35"}, "bader_charges_e": {"Hf30": 2.85, "F148": -0.86, "Si161": 3.04, "Cl162": -0.6}, "gap_eV": {"r²SCAN+rVV10": 4.02, "HSE06-D3(BJ)": 5.1}, "dipole_e_Å": 0.63}, {"state": "the surface after the step", "is": "a minimum", "lengths_Å": {"Cl162–Hf30": 2.3}, "bonded_neighbours_Å": {"Hf30": "F128 2.00, F134 2.02, F117 2.02, F139 2.03, F109 2.11, Cl162 2.30", "Cl162": "Hf30 2.30"}, "bader_charges_e": {"Hf30": 2.82, "Cl162": -0.57}, "gap_eV": {"r²SCAN+rVV10": 4.67, "HSE06-D3(BJ)": 5.76}, "band_edges_from_the_vacuum_eV": {"r²SCAN+rVV10": {"highest_filled": -9.4, "lowest_empty": -4.73}, "HSE06-D3(BJ)": {"highest_filled": -10.09, "lowest_empty": -4.32}}, "dipole_e_Å": 0.04}, {"state": "the leaving gas", "is": "a molecule of SiC₂H₆ClF", "lengths_Å": {"Si161–F148": 1.6}, "bonded_neighbours_Å": {"F148": "Si161 1.60", "Si161": "F148 1.60, C164 1.84, C168 1.84, Cl163 2.06"}, "bader_charges_e": {"F148": -0.87, "Si161": 3.08}, "homo_lumo_gap_eV": {"r²SCAN+rVV10": 7.42, "HSE06-D3(BJ)": 7.71}}]}, "structures": {"about": "Positions in Å of the reacting groups and the atoms that hold them, with the vacuum along +z. The minima and saddles are r²SCAN+rVV10's. The slab is periodic in its plane, so two bonded atoms may be printed a cell apart.", "the path's start": "Hf30 4.17 6.53 17.87; F109 5.42 5.96 16.27; F117 3.95 4.51 18.08; F128 5.83 7.69 18.16; F134 3.67 8.32 17.02; F139 2.85 6.06 16.35; F148 2.68 6.87 18.98; Si161 3.74 6.13 21.82; Cl162 5.26 5.91 20.29; Cl163 4.79 5.62 23.50; C164 2.43 4.89 21.48; H165 1.91 5.09 20.54; H166 2.85 3.88 21.44; H167 1.70 4.92 22.29; C168 3.30 7.91 21.88; H169 4.19 8.52 22.02; H170 2.79 8.23 20.97; H171 2.63 8.08 22.73", "the saddle": "Hf30 4.17 6.52 17.91; F109 5.39 5.99 16.30; F117 3.98 4.49 18.07; F128 5.87 7.63 18.16; F134 3.61 8.34 17.20; F139 2.83 6.08 16.37; F148 2.37 6.71 18.89; Si161 2.08 6.56 20.86; Cl162 4.58 6.30 20.33; Cl163 2.64 5.68 22.66; C164 0.51 5.66 20.52; H165 0.03 5.97 19.60; H166 0.64 4.58 20.51; H167 -0.15 5.90 21.36; C168 1.99 8.38 21.13; H169 2.97 8.86 21.13; H170 1.37 8.84 20.36; H171 1.53 8.53 22.11", "the path's end": "Hf30 4.29 6.52 17.85; F109 5.39 5.96 16.26; F117 3.91 4.50 18.02; F128 5.73 8.01 17.78; F134 3.37 8.29 17.41; F139 2.81 6.08 16.39; F148 2.52 6.50 19.14; Si161 1.94 6.29 20.74; Cl162 5.50 6.10 19.83; Cl163 2.82 4.58 21.40; C164 0.14 6.06 20.61; H165 -0.38 6.99 20.37; H166 -0.11 5.31 19.86; H167 -0.23 5.70 21.57; C168 2.57 7.78 21.59; H169 3.66 7.79 21.62; H170 2.23 8.68 21.08; H171 2.20 7.81 22.62", "the deeper bound state": "Hf30 4.24 6.51 17.86; F109 5.41 5.96 16.23; F117 3.90 4.49 18.08; F128 5.77 7.85 18.10; F134 3.56 8.29 17.08; F139 2.82 6.05 16.43; F148 5.83 5.61 19.14; Si161 6.31 5.31 20.74; Cl162 2.91 6.88 19.73; Cl163 6.05 7.10 21.66; C164 5.13 4.05 21.36; H165 5.23 3.12 20.80; H166 5.34 3.85 22.41; H167 4.10 4.40 21.28; C168 8.07 4.84 20.62; H169 8.67 5.63 20.16; H170 8.47 4.67 21.62; H171 8.19 3.91 20.06"}, "run_times": ["search for a molecule's low forms with the learned potential OrbMol-v2, 2 runs (11 atoms): 19 s each on 8 vCPUs (AMD EPYC).", "search for the step's paths with the learned potential PET-MAD and D3(BJ) (171 atoms): 9,541 s on 16 vCPUs (AMD EPYC).", "r²SCAN+rVV10 relaxation, with the learned potential PET-MAD choosing the steps, 19 runs (160 to 171 atoms): 63 to 390 s each on 16 vCPUs (AMD EPYC, AMD EPYC 9755, Intel Xeon, Intel Xeon Platinum 8488C).", "r²SCAN+rVV10 single point, with a search for lower electronic states, 25 runs (160 to 171 atoms): 126 to 432 s each on 16 vCPUs (AMD EPYC, AMD EPYC 9755, Intel Xeon, Intel Xeon 6975P-C, Intel Xeon Platinum 8488C).", "r²SCAN+rVV10 relaxation of a molecule in the DFT code, with the learned potential PET-MAD choosing the steps, 3 runs (11 atoms): 19 to 52 s each on 8 vCPUs (AMD EPYC, Intel Xeon).", "r²SCAN+rVV10 single point of a molecule in the DFT code, with a search for lower electronic states, 5 runs (11 atoms): 28 to 49 s each on 8 vCPUs (AMD EPYC).", "r²SCAN+rVV10 search for saddles and their ends in the DFT code, with the learned potential PET-MAD choosing the steps, 2 runs (171 atoms): 1,368 to 2,276 s each on 16 vCPUs (AMD EPYC, AMD EPYC 9755).", "rev-vdW-DF2 single point of a molecule in the DFT code, with a search for lower electronic states, 4 runs (11 atoms): 26 to 36 s each on 8 vCPUs (AMD EPYC).", "RPBE single point of a molecule in the DFT code, with a search for lower electronic states, 4 runs (11 atoms): 14 to 16 s each on 8 vCPUs (AMD EPYC).", "HSE06-D3(BJ) single point of a molecule in the DFT code, with a search for lower electronic states, 4 runs (11 atoms): 32 to 34 s each on 8 vCPUs (AMD EPYC).", "ωB97M-V single point of a molecule in the DFT code, with a search for lower electronic states, 2 runs (11 atoms): 81 to 112 s each on 8 vCPUs (AMD EPYC).", "rev-vdW-DF2 single point, with a search for lower electronic states, 5 runs (160 to 171 atoms): 73 to 228 s each on 16 vCPUs (AMD EPYC, Intel Xeon, Intel Xeon Platinum 8488C).", "RPBE single point, with a search for lower electronic states, 5 runs (160 to 171 atoms): 57 to 189 s each on 16 vCPUs (AMD EPYC, AMD EPYC 9755, Intel Xeon).", "HSE06-D3(BJ) single point, with a search for lower electronic states, 3 runs (160 to 171 atoms): 26 to 29 s each on one H100.", "ωB97M-V single point, with a search for lower electronic states, 3 runs (160 atoms): 65 to 73 s each on one H200.", "rev-vdW-DF2 single points on 4 structures in the DFT code, with a search for lower electronic states, 2 runs (171 atoms): 324 to 765 s each on 16 vCPUs (AMD EPYC, AMD EPYC 9755).", "RPBE single points on 4 structures in the DFT code, with a search for lower electronic states, 2 runs (171 atoms): 348 to 618 s each on 16 vCPUs (AMD EPYC, Intel Xeon 6975P-C).", "HSE06-D3(BJ) single points on 4 structures in the DFT code, with a search for lower electronic states (171 atoms): 104 s on one H200.", "ωB97M-V single points on 4 structures in the DFT code, with a search for lower electronic states, 2 runs (171 atoms): 323 to 354 s each on one H100.", "r²SCAN+rVV10 force constants by finite differences in the DFT code, 9 runs (160 to 171 atoms): 487 to 3,761 s each on 16 vCPUs (AMD EPYC, AMD EPYC 9755, Intel Xeon 6975P-C, Intel Xeon Platinum 8488C).", "r²SCAN+rVV10 force constants by finite differences in the DFT code, 2 runs (11 atoms): 260 to 285 s each on 8 vCPUs (AMD EPYC).", "search for bound states with the learned potential PET-MAD and D3(BJ), 2 runs (171 atoms): 445 to 867 s each on 16 vCPUs (AMD EPYC 9755, Intel Xeon).", "ωB97M-V single point, with a search for lower electronic states, 2 runs (171 atoms): 81 to 83 s each on one H100.", "HSE06-D3(BJ) single points on 4 structures in the DFT code, with a search for lower electronic states (171 atoms): 106 s on one H100.", "HSE06-D3(BJ) single point, with a search for lower electronic states, 2 runs (160 atoms): 26 to 29 s each on one H200.", "search for low forms with the learned potential PET-MAD and D3(BJ) (160 atoms): 2,476 s on 16 vCPUs (AMD EPYC).", "r²SCAN+rVV10 relaxation of a molecule in the DFT code, with the learned potential OrbMol-v2 choosing the steps, 2 runs (11 atoms): 19 to 20 s each on 16 vCPUs (AMD EPYC).", "a run of the DFT code that needed more memory, 2 runs (11 atoms): 52 to 53 s each on 8 vCPUs (AMD EPYC).", "ωB97M-V single point of a molecule in the DFT code, with a search for lower electronic states, 2 runs (11 atoms): 19 to 21 s each on one H200."]}